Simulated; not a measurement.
{"formula": "MnCo2ZnN", "space_group": "P4/mmm", "property": "Bader charges", "method": {"name": "r²SCAN, with Bader's analysis of the density", "program": "our DFT code", "known_error": "In our tests on over 100 crystals, our DFT code's and VASP's mean charges of an element differed by 0.01 e in the median, and by about 0.3 e at most, in perchlorates, where our DFT code's match a calculation with all the electrons."}, "notes": ["A Bader charge is not an oxidation state: in a salt it's usually smaller, and in an alloy it also counts how the atoms share the space.", "Our own script averages the atoms' charges, and gives any maximum of the density on a bond between two like atoms of a non-metal or metalloid to those atoms.", "Electrons between the atoms, as in an electride, count as an atom's unless the density has a maximum there.", "The remaining notes are on the crystal's structure and ground state.", "r²SCAN can give a metal moments that are too large, or that the real one lacks, and can choose the wrong order.", "r²SCAN puts the magnetic metals Cr, Fe and Co too low in energy beside many of their compounds, so this crystal's energy above the hull may be too high."], "values": {"mean_charges_e": {"Mn": 0.86, "Co": 0.32, "Zn": -0.03, "N": -1.47}, "mean_basin_volumes_Å3": {"Mn": 10.3, "Co": 11.2, "Zn": 13.6, "N": 8.2}}, "structure": {"cell": {"a": 3.755, "c": 3.867}, "sites": [["Mn", "1a", 0, 0, 0], ["Co", "2e", 0, 0.5, 0.5], ["Zn", "1c", 0.5, 0.5, 0], ["N", "1b", 0, 0, 0.5]], "relaxed_in": "r²SCAN", "starting_structure": "a calculated one from the Open Quantum Materials Database"}, "ground_state": {"method": "r²SCAN", "program": "our DFT code", "energy_above_hull_meV_per_atom": 87, "magnetic_order": "ferromagnetic"}, "run_times": {"this_property": ["Our DFT code, r²SCAN single point with Bader charges (5 atoms, 1,600 k-points, spin-polarised): 57 s on 4 vCPUs (AMD EPYC)."]}}